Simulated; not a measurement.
{"formula": "CoSnSb", "space_group": "Pmn2_1", "property": "Bader charges", "method": {"name": "r²SCAN, with Bader's analysis of the density", "program": "our DFT code", "known_error": "In our tests on over 100 crystals, our DFT code's and VASP's mean charges of an element differed by 0.01 e in the median, and by about 0.3 e at most, in perchlorates, where our DFT code's match a calculation with all the electrons."}, "notes": ["A Bader charge is not an oxidation state: in a salt it's usually smaller, and in an alloy it also counts how the atoms share the space.", "Our own script averages the atoms' charges, and gives any maximum of the density on a bond between two like atoms of a non-metal or metalloid to those atoms.", "Electrons between the atoms, as in an electride, count as an atom's unless the density has a maximum there.", "The values leave out spin–orbit coupling.", "The remaining notes are on the crystal's structure and ground state.", "r²SCAN puts the magnetic metals Cr, Fe and Co too low in energy beside many of their compounds, so one that has been made can seem unstable, most of all where that element is among its competing phases. r²SCAN puts grey tin, the reference for Sn, about 0.1 eV per atom too far below white tin, the metal (against the real difference in Mehl et al., arXiv:2010.07168). So a metal's formation energy can be about 0.1 eV too high for each Sn atom, as our fit to measured intermetallics also finds, with a wide scatter. That changes its energy above the hull only where elemental Sn is a competing phase.", "r²SCAN can give a metal moments that are too large, or that the real one lacks, and can choose the wrong order."], "values": {"mean_charges_e": {"Co": -0.28, "Sn": 0.26, "Sb": 0.02}, "mean_basin_volumes_Å3": {"Co": 14.1, "Sn": 22.4, "Sb": 23.9}}, "structure": {"cell": {"a": 3.181, "b": 5.94, "c": 6.396}, "sites": [["Co", "2a", 0, 0.2374, 0], ["Sn", "2a", 0, 0.4516, 0.3553], ["Sb", "2a", 0, 0.0572, 0.6381]], "relaxed_in": "r²SCAN", "starting_structure": "a calculated one from the Alexandria database"}, "ground_state": {"method": "r²SCAN", "program": "our DFT code", "energy_above_hull_meV_per_atom": 100, "magnetic_order": "antiferromagnetic"}, "run_times": {"this_property": ["Our DFT code, r²SCAN single point with Bader charges (12 atoms, 360 k-points, spin-polarised): 1.7 min on 16 vCPUs (Intel Xeon)."]}}